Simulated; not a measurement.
{"formula": "Co3S4", "space_group": "Fd-3m", "property": "relaxed structure and ground state", "method": {"name": "RPBE", "program": "dft", "in_general": "The crystal is relaxed with density functional theory in a plane-wave PAW code, using RPBE, a GGA functional, with spin. DFT starts from a learned potential's guess (PET-MAD or PET-OMat) where that lies near the starting structure, and from the starting structure too where the guess goes far. A few collinear magnetic orders are tried wherever a moment survives, and the relaxation keeps the starting symmetry unless such an order lowers it. All this is at 0 K, for perfectly ordered crystals, without zero-point energy, spin–orbit coupling, a Hubbard U or long-range dispersion forces.", "caveats": ["The ground state's runs didn't search the filling of the open d or f shell, so a state of lower energy, perhaps with a gap, may have been missed."]}, "values": {"volume_Å3_per_atom": 15.09, "density_g_per_cm3": 4.79, "formation_energy_eV_per_atom": -0.328, "band_gap_eV": 0.0, "magnetic_order": "antiferromagnetic", "net_spin_moment_μB_per_formula_unit": 0.0, "largest_atomic_spin_moment_μB": 1.28}, "structure": {"origin_choice": 2, "cell": {"a": 9.455}, "sites": [["Co", "8a", 0.125, 0.125, 0.125], ["Co", "16d", 0.5, 0.5, 0.5], ["S", "32e", 0.2598, 0.2598, 0.2598]], "relaxed_in": "RPBE", "starting_structure": "a measured one from the Crystallography Open Database", "before_relaxation": {"space_group": "Fd-3m", "origin_choice": 2, "cell": {"a": 9.401}, "sites": [["Co", "8a", 0.125, 0.125, 0.125], ["Co", "16d", 0.5, 0.5, 0.5], ["S", "32e", 0.26, 0.26, 0.26]]}}, "measured": ["Measured at an unlisted temperature: a = 9.401 Å (Lundqvist and Westgren, Zeitschrift für anorganische und allgemeine Chemie, 1938; COD 1011005). Cells that old were often given in kX units, and so may be 0.2% too short. The relaxed volume is 1.7% larger. In the measured cell, the relaxed fractional coordinates put every atom within 0.01 Å of its measured place."], "notes_on_the_results": {"notes": ["Relaxed Co₃S₄: space group Fd-3m, 14 atoms in the primitive cell, 15.09 Å³ per atom, 4.79 g/cm³", "Neighbours: Co1 has 4 S at 2.21 Å [CoS₄ tetrahedron]. Co2 has 6 S at 2.28 Å [CoS₆ octahedron, angles 85 to 95°]. S has 4 Co (1 at 2.21 and 3 at 2.28 Å). The shortest Co–Co distance is 3.34 Å.", "Formation energy: −0.328 eV per atom, from ferromagnetic hcp Co (space group P6_3/mmc) and orthorhombic S₈ (space group Fddd).", "Magnetism: antiferromagnetic, with no net moment. Spins are opposed in all of the Co1–Co1 pairs at 4.09 Å. The spins form alternating (100) layers, 2.4 Å apart. The moments within atomic spheres, whose radii are about 0.4 of each atom's shortest bond and so grow with it, are Co1 ±1.28 μB.", "This is the lowest state found from 11 collinear starts. On the structure relaxed from parallel spins, rougher runs with fewer k-points give the states these energies in meV per magnetic atom, by the share of Co1–Co1 pairs that are opposed: this order (all at 4.06 Å), −17.8; no moments, 0. With each relaxed and with the full k-points, this state lies 40 meV per magnetic atom below the state without moments. The atoms that count as magnetic here are 1/3 of the Co.", "Band gap (RPBE): none, or under 0.05 eV, as the valence and conduction bands touch or nearly do. The density of states at the Fermi level, averaged over about 0.1 eV, is 0.34 per eV per atom."]}, "run_times": {"this_calculation": ["RPBE single point, 17 runs (14 atoms): from 4 s (4×4×4 k-mesh, spin-polarised) to 28 s (5×5×5 k-mesh, spin-polarised, light settings) on 4 vCPUs, summing to 2.7 min.", "RPBE single point, 3 runs (28 atoms, spin-polarised): from 20 s to 23 s (both of those: 108 k-points, light settings) on 16 vCPUs, summing to 63 s.", "RPBE relaxation, 2 runs (14 atoms): 11 s (6×6×6 k-mesh, 5 steps) and 23 s (5×5×5 k-mesh, spin-polarised, 6 steps) on 4 vCPUs (Intel Xeon).", "RPBE relaxation, 6 runs (spin-polarised): from 8 s (14 atoms, 6×6×6 k-mesh, 5 steps) to 49 s (14 atoms, 6×6×6 k-mesh, 8 steps) on 16 vCPUs, summing to 2.0 min.", "RPBE single point with band energies (14 atoms, 432 k-points, bands at 47 k-points, spin-polarised): 8 s on 16 vCPUs (AMD EPYC).", "Together these used 64 vCPU-minutes."]}}